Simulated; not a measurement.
{"material": "amorphous Hf₀.₉Si₀.₁O₂ on GaN", "family": "amorphous insulators on GaN and silicon carbide", "design": {"channel": "GaN", "host": "Hf", "guest": "Si", "share": 0.1, "nitrogen": 0}, "what": "one periodic stack of amorphous Hf₀.₉Si₀.₁O₂ and GaN(0001), with two interfaces", "formula": "Ga120Hf32H18N120O81Si4", "method": "Quenched from the melt with the learned potential PET-MAD, and partly relaxed in r²SCAN with the channel's inner planes held. The barriers use this stack's line-up, HSE06 edges for the channel, and dielectric-dependent PBE0 edges for the vibrating glass. The channel is two mirrored halves, whose backs are capped with hydrogen and face each other across a gap.", "check_against_measurements": {"summary": "Barriers for holes were compared with 18 photoemission values from three groups, mostly of simple oxides on GaN. A change of insulator within one group's values was 0.63 eV off, against 1.03 eV for predicting no change, but among the metal oxides alone it was hardly better than predicting no change. Barriers for electrons failed the same check (1.6 eV off, no better than no change), and oxynitrides, the interface's own dipole and the other properties are unchecked.", "properties": {"barrier for holes": {"bar": "missed, with an error in a change of 0.63 eV, where 0.5 was allowed and predicting no change gives 1.03", "least_change_taken_as_resolved": "0.65 eV"}}, "failed": {"barrier for electrons": "an error in a change of 1.63 eV, against a bar of 0.50 and 1.60 for predicting no change"}}, "known_limit": "Against 12 measured cases on GaN and SiC, ten of this method's conduction edges were within about 0.8 eV, as often high as low. MgO's was about 3 eV too low, and that of an oxide of Al and Ti 1.5 eV too high. So a change in the barrier for electrons between insulators was no better than predicting none.", "caveats": ["By our own rule, a cell is partly crystallised if its cations' strongest Bragg peak is over half a perfect crystal's. Glassy ones have 0.15 to 0.4 of it, and some lie between.", "The hybrid's gaps of these glasses can miss those of real films by about 2 eV either way. Silica's is 9.9 eV against a measured 8.9 (Afanas'ev and Stesmans, 2000), and MgO's barriers on GaN are 2.3 eV for holes and 0.1 for electrons, against a measured 1.2 and 2.8 (Supardan and colleagues, 2019)."], "against_photoemission": "This very pair wasn't compared. In the check's HfO₂ on GaN, the barrier for holes is 0.31 eV above the median of 2 series of measurements (whose values span 1.3 eV). This design may miss by another amount.", "quench_ps": 13.8, "partly_crystallised": false, "strongest_bragg_peak_of_the_cations": 0.288, "barriers_ev": {"electrons": 1.981, "holes": 1.342}, "r2scan_gap_at_one_k_point_ev": 2.346, "largest_force_left_ev_angstrom": 0.095, "structure_from_learned_potential": {"lattice_angstrom": [[9.567, 5.524, 0.0], [-9.567, 5.524, 0.0], [0.0, 0.0, 44.967]], "sites_fractional": [["Ga", 0.9962, 0.4994, 0.6244], ["Ga", 0.1655, 0.8337, 0.6262], ["Ga", 0.9995, 0.0037, 0.6237], ["Ga", 0.1714, 0.3384, 0.6239], ["Ga", 0.3286, 0.6664, 0.6231], ["Ga", 0.3294, 0.162, 0.6235], ["Ga", 0.5035, 0.4934, 0.6239], ["Ga", 0.6682, 0.835, 0.6226], ["Ga", 0.4966, 0.9971, 0.6244], ["Ga", 0.6636, 0.324, 0.6225], ["Ga", 0.8322, 0.6661, 0.6267], ["Ga", 0.8342, 0.1671, 0.62], ["N", 0.1612, 0.6676, 0.6096], ["N", 0.3284, 0.9976, 0.6097], ["N", 0.1673, 0.1702, 0.61], ["N", 0.3391, 0.501, 0.6103], ["N", 0.4986, 0.8302, 0.6099], ["N", 0.4968, 0.3263, 0.6093], ["N", 0.6667, 0.6644, 0.6106], ["N", 0.8342, 0.9994, 0.6081], ["N", 0.6631, 0.159, 0.6079], ["N", 0.8276, 0.4984, 0.6102], ["N", 0.9977, 0.834, 0.6116], ["N", 0.0062, 0.3388, 0.6097], ["Ga", 0.1654, 0.6671, 0.5664], ["Ga", 0.3324, 0.9991, 0.5664], ["Ga", 0.167, 0.1671, 0.5662], ["Ga", 0.3345, 0.5002, 0.5664], ["Ga", 0.4998, 0.8331, 0.5663], ["Ga", 0.4994, 0.3322, 0.5659], ["Ga", 0.6673, 0.6661, 0.5667], ["Ga", 0.8335, 0.9993, 0.5653], ["Ga", 0.6654, 0.1652, 0.5653], ["Ga", 0.8326, 0.5004, 0.5666], ["Ga", 0.9999, 0.8331, 0.5673], ["Ga", 0.0017, 0.335, 0.566], ["N", 0.0, 0.5, 0.552], ["N", 0.1667, 0.8333, 0.552], ["N", 0.0, 0.0, 0.552], ["N", 0.1667, 0.3333, 0.552], ["N", 0.3333, 0.6667, 0.552], ["N", 0.3333, 0.1667, 0.552], ["N", 0.5, 0.5, 0.552], ["N", 0.6667, 0.8333, 0.552], ["N", 0.5, 0.0, 0.552], ["N", 0.6667, 0.3333, 0.552], ["N", 0.8333, 0.6667, 0.552], ["N", 0.8333, 0.1667, 0.552], ["Ga", 0.0, 0.5, 0.5084], ["Ga", 0.1667, 0.8333, 0.5084], ["Ga", 0.0, 0.0, 0.5084], ["Ga", 0.1667, 0.3333, 0.5084], ["Ga", 0.3333, 0.6667, 0.5084], ["Ga", 0.3333, 0.1667, 0.5084], ["Ga", 0.5, 0.5, 0.5084], ["Ga", 0.6667, 0.8333, 0.5084], ["Ga", 0.5, 0.0, 0.5084], ["Ga", 0.6667, 0.3333, 0.5084], ["Ga", 0.8333, 0.6667, 0.5084], ["Ga", 0.8333, 0.1667, 0.5084], ["N", 0.1667, 0.6667, 0.4942], ["N", 0.3333, 1.0, 0.4942], ["N", 0.1667, 0.1667, 0.4942], ["N", 0.3333, 0.5, 0.4942], ["N", 0.5, 0.8333, 0.4942], ["N", 0.5, 0.3333, 0.4942], ["N", 0.6667, 0.6667, 0.4942], ["N", 0.8333, 1.0, 0.4942], ["N", 0.6667, 0.1667, 0.4942], ["N", 0.8333, 0.5, 0.4942], ["N", 0.0, 0.8333, 0.4942], ["N", 1.0, 0.3333, 0.4942], ["Ga", 0.1667, 0.6667, 0.4507], ["Ga", 0.3333, 1.0, 0.4507], ["Ga", 0.1667, 0.1667, 0.4507], ["Ga", 0.3333, 0.5, 0.4507], ["Ga", 0.5, 0.8333, 0.4507], ["Ga", 0.5, 0.3333, 0.4507], ["Ga", 0.6667, 0.6667, 0.4507], ["Ga", 0.8333, 1.0, 0.4507], ["Ga", 0.6667, 0.1667, 0.4507], ["Ga", 0.8333, 0.5, 0.4507], ["Ga", 0.0, 0.8333, 0.4507], ["Ga", 1.0, 0.3333, 0.4507], ["N", 0.0, 0.5, 0.4364], ["N", 0.1667, 0.8333, 0.4364], ["N", 0.0, 0.0, 0.4364], ["N", 0.1667, 0.3333, 0.4364], ["N", 0.3333, 0.6667, 0.4364], ["N", 0.3333, 0.1667, 0.4364], ["N", 0.5, 0.5, 0.4364], ["N", 0.6667, 0.8333, 0.4364], ["N", 0.5, 0.0, 0.4364], ["N", 0.6667, 0.3333, 0.4364], ["N", 0.8333, 0.6667, 0.4364], ["N", 0.8333, 0.1667, 0.4364], ["Ga", 0.0, 0.5, 0.3929], ["Ga", 0.1667, 0.8333, 0.3929], ["Ga", 0.0, 0.0, 0.3929], ["Ga", 0.1667, 0.3333, 0.3929], ["Ga", 0.3333, 0.6667, 0.3929], ["Ga", 0.3333, 0.1667, 0.3929], ["Ga", 0.5, 0.5, 0.3929], ["Ga", 0.6667, 0.8333, 0.3929], ["Ga", 0.5, 0.0, 0.3929], ["Ga", 0.6667, 0.3333, 0.3929], ["Ga", 0.8333, 0.6667, 0.3929], ["Ga", 0.8333, 0.1667, 0.3929], ["N", 0.1667, 0.6667, 0.3787], ["N", 0.3333, 1.0, 0.3787], ["N", 0.1667, 0.1667, 0.3787], ["N", 0.3333, 0.5, 0.3787], ["N", 0.5, 0.8333, 0.3787], ["N", 0.5, 0.3333, 0.3787], ["N", 0.6667, 0.6667, 0.3787], ["N", 0.8333, 1.0, 0.3787], ["N", 0.6667, 0.1667, 0.3787], ["N", 0.8333, 0.5, 0.3787], ["N", 0.0, 0.8333, 0.3787], ["N", 1.0, 0.3333, 0.3787], ["H", 0.3333, 1.0, 0.356], ["H", 0.1667, 0.1667, 0.356], ["H", 0.3333, 0.5, 0.356], ["H", 0.5, 0.8333, 0.356], ["H", 0.6667, 0.6667, 0.356], ["H", 0.6667, 0.1667, 0.356], ["H", 0.8333, 0.5, 0.356], ["H", 0.0, 0.8333, 0.356], ["H", 1.0, 0.3333, 0.356], ["Ga", 0.0017, 0.4977, 0.9985], ["Ga", 0.1727, 0.8315, 0.0005], ["Ga", 0.0021, 0.9961, 0.0044], ["Ga", 0.1675, 0.3329, 0.0003], ["Ga", 0.3367, 0.6649, 0.9998], ["Ga", 0.3338, 0.168, 0.9988], ["Ga", 0.5003, 0.4971, 0.0004], ["Ga", 0.6676, 0.8315, 0.0028], ["Ga", 0.5052, 0.9993, 0.9959], ["Ga", 0.6677, 0.3292, 0.9983], ["Ga", 0.8338, 0.662, 0.0018], ["Ga", 0.8378, 0.1668, 0.0002], ["N", 0.1679, 0.6629, 0.0139], ["N", 0.3387, 0.0019, 0.0122], ["N", 0.1675, 0.1665, 0.0151], ["N", 0.3337, 0.4989, 0.0148], ["N", 0.5001, 0.8339, 0.0143], ["N", 0.5037, 0.3308, 0.014], ["N", 0.6677, 0.6631, 0.0145], ["N", 0.835, 0.9999, 0.0157], ["N", 0.6688, 0.164, 0.0129], ["N", 0.8342, 0.495, 0.0138], ["N", 0.0033, 0.8273, 0.0155], ["N", 0.0025, 0.3339, 0.014], ["Ga", 0.1666, 0.6657, 0.0574], ["Ga", 0.3353, 0.0012, 0.0566], ["Ga", 0.1678, 0.1676, 0.0581], ["Ga", 0.3331, 0.5001, 0.0578], ["Ga", 0.4992, 0.834, 0.0575], ["Ga", 0.501, 0.333, 0.0572], ["Ga", 0.6664, 0.6656, 0.0581], ["Ga", 0.8333, 0.0006, 0.0585], ["Ga", 0.6665, 0.166, 0.0568], ["Ga", 0.8334, 0.4984, 0.0574], ["Ga", 0.0007, 0.8319, 0.0585], ["Ga", 0.0004, 0.3336, 0.0575], ["N", 0.0, 0.5, 0.072], ["N", 0.1667, 0.8333, 0.072], ["N", 0.0, 0.0, 0.072], ["N", 0.1667, 0.3333, 0.072], ["N", 0.3333, 0.6667, 0.072], ["N", 0.3333, 0.1667, 0.072], ["N", 0.5, 0.5, 0.072], ["N", 0.6667, 0.8333, 0.072], ["N", 0.5, 0.0, 0.072], ["N", 0.6667, 0.3333, 0.072], ["N", 0.8333, 0.6667, 0.072], ["N", 0.8333, 0.1667, 0.072], ["Ga", 0.0, 0.5, 0.1155], ["Ga", 0.1667, 0.8333, 0.1155], ["Ga", 0.0, 0.0, 0.1155], ["Ga", 0.1667, 0.3333, 0.1155], ["Ga", 0.3333, 0.6667, 0.1155], ["Ga", 0.3333, 0.1667, 0.1155], ["Ga", 0.5, 0.5, 0.1155], ["Ga", 0.6667, 0.8333, 0.1155], ["Ga", 0.5, 0.0, 0.1155], ["Ga", 0.6667, 0.3333, 0.1155], ["Ga", 0.8333, 0.6667, 0.1155], ["Ga", 0.8333, 0.1667, 0.1155], ["N", 0.1667, 0.6667, 0.1297], ["N", 0.3333, 1.0, 0.1297], ["N", 0.1667, 0.1667, 0.1297], ["N", 0.3333, 0.5, 0.1297], ["N", 0.5, 0.8333, 0.1297], ["N", 0.5, 0.3333, 0.1297], ["N", 0.6667, 0.6667, 0.1297], ["N", 0.8333, 1.0, 0.1297], ["N", 0.6667, 0.1667, 0.1297], ["N", 0.8333, 0.5, 0.1297], ["N", 0.0, 0.8333, 0.1297], ["N", 1.0, 0.3333, 0.1297], ["Ga", 0.1667, 0.6667, 0.1733], ["Ga", 0.3333, 1.0, 0.1733], ["Ga", 0.1667, 0.1667, 0.1733], ["Ga", 0.3333, 0.5, 0.1733], ["Ga", 0.5, 0.8333, 0.1733], ["Ga", 0.5, 0.3333, 0.1733], ["Ga", 0.6667, 0.6667, 0.1733], ["Ga", 0.8333, 1.0, 0.1733], ["Ga", 0.6667, 0.1667, 0.1733], ["Ga", 0.8333, 0.5, 0.1733], ["Ga", 0.0, 0.8333, 0.1733], ["Ga", 1.0, 0.3333, 0.1733], ["N", 0.0, 0.5, 0.1875], ["N", 0.1667, 0.8333, 0.1875], ["N", 0.0, 0.0, 0.1875], ["N", 0.1667, 0.3333, 0.1875], ["N", 0.3333, 0.6667, 0.1875], ["N", 0.3333, 0.1667, 0.1875], ["N", 0.5, 0.5, 0.1875], ["N", 0.6667, 0.8333, 0.1875], ["N", 0.5, 0.0, 0.1875], ["N", 0.6667, 0.3333, 0.1875], ["N", 0.8333, 0.6667, 0.1875], ["N", 0.8333, 0.1667, 0.1875], ["Ga", 0.0, 0.5, 0.231], ["Ga", 0.1667, 0.8333, 0.231], ["Ga", 0.0, 0.0, 0.231], ["Ga", 0.1667, 0.3333, 0.231], ["Ga", 0.3333, 0.6667, 0.231], ["Ga", 0.3333, 0.1667, 0.231], ["Ga", 0.5, 0.5, 0.231], ["Ga", 0.6667, 0.8333, 0.231], ["Ga", 0.5, 0.0, 0.231], ["Ga", 0.6667, 0.3333, 0.231], ["Ga", 0.8333, 0.6667, 0.231], ["Ga", 0.8333, 0.1667, 0.231], ["N", 0.1667, 0.6667, 0.2453], ["N", 0.3333, 1.0, 0.2453], ["N", 0.1667, 0.1667, 0.2453], ["N", 0.3333, 0.5, 0.2453], ["N", 0.5, 0.8333, 0.2453], ["N", 0.5, 0.3333, 0.2453], ["N", 0.6667, 0.6667, 0.2453], ["N", 0.8333, 1.0, 0.2453], ["N", 0.6667, 0.1667, 0.2453], ["N", 0.8333, 0.5, 0.2453], ["N", 0.0, 0.8333, 0.2453], ["N", 1.0, 0.3333, 0.2453], ["H", 0.3333, 1.0, 0.2679], ["H", 0.1667, 0.1667, 0.2679], ["H", 0.3333, 0.5, 0.2679], ["H", 0.5, 0.8333, 0.2679], ["H", 0.6667, 0.6667, 0.2679], ["H", 0.6667, 0.1667, 0.2679], ["H", 0.8333, 0.5, 0.2679], ["H", 0.0, 0.8333, 0.2679], ["H", 1.0, 0.3333, 0.2679], ["O", 0.4421, 0.614, 0.6982], ["O", 0.9639, 0.2484, 0.7097], ["O", 0.8512, 0.6654, 0.8449], ["Hf", 0.0157, 0.0643, 0.8753], ["O", 0.3493, 0.7155, 0.8219], ["Hf", 0.7291, 0.7066, 0.8794], ["O", 0.0167, 0.7402, 0.8002], ["O", 0.1378, 0.3483, 0.8276], ["Hf", 0.517, 0.813, 0.9302], ["O", 0.2608, 0.7669, 0.7706], ["O", 0.8407, 0.324, 0.9131], ["O", 0.334, 0.2453, 0.792], ["Hf", 0.8419, 0.9903, 0.9391], ["O", 0.9791, 0.9552, 0.9643], ["Hf", 0.8383, 0.0221, 0.6894], ["O", 0.4178, 0.0473, 0.8355], ["Hf", 0.3801, 0.8949, 0.8053], ["O", 0.6922, 0.5096, 0.8994], ["Hf", 0.0016, 0.8141, 0.9395], ["O", 0.4539, 0.8746, 0.7241], ["Hf", 0.6371, 0.0491, 0.7438], ["O", 0.01, 0.0545, 0.7206], ["O", 0.5988, 0.7201, 0.9068], ["O", 0.6325, 0.2619, 0.6615], ["O", 0.3163, 0.1591, 0.6663], ["O", 0.5303, 0.0038, 0.9548], ["O", 0.4995, 0.0554, 0.7731], ["Hf", 0.2381, 0.3686, 0.7923], ["O", 0.3399, 0.2649, 0.7208], ["O", 0.8458, 0.6496, 0.9596], ["O", 0.2493, 0.9853, 0.7897], ["O", 0.9442, 0.4777, 0.7188], ["O", 0.4384, 0.9493, 0.6622], ["Hf", 0.9127, 0.8403, 0.8178], ["Hf", 0.8935, 0.5368, 0.8183], ["Hf", 0.6545, 0.144, 0.8344], ["O", 0.5818, 0.945, 0.8165], ["O", 0.1452, 0.8196, 0.6679], ["O", 0.4673, 0.4773, 0.9608], ["Hf", 0.6404, 0.1525, 0.9213], ["O", 0.693, 0.0738, 0.7015], ["Si", 0.2834, 0.5214, 0.6849], ["O", 0.5021, 0.2052, 0.9079], ["O", 0.1563, 0.499, 0.9085], ["O", 0.6484, 0.5826, 0.7305], ["Hf", 0.011, 0.3781, 0.7453], ["Hf", 0.65, 0.6627, 0.6894], ["O", 0.855, 0.2108, 0.8248], ["Hf", 0.5544, 0.4095, 0.804], ["O", 0.9279, 0.689, 0.7341], ["Hf", 0.3325, 0.9243, 0.6977], ["O", 0.6742, 0.842, 0.9623], ["O", 0.7303, 0.8038, 0.8011], ["Hf", 0.3348, 0.6804, 0.7414], ["Hf", 0.713, 0.7509, 0.757], ["O", 0.0138, 0.05, 0.6643], ["O", 0.6872, 0.3286, 0.9569], ["Hf", 0.0214, 0.3211, 0.9245], ["Si", 0.3299, 0.3427, 0.9473], ["O", 0.0679, 0.0363, 0.8269], ["Hf", 0.5092, 0.2972, 0.6902], ["Si", 0.9601, 0.0545, 0.7551], ["O", 0.1674, 0.8197, 0.9587], ["Si", 0.9925, 0.3222, 0.8432], ["O", 0.2015, 0.496, 0.7687], ["Hf", 0.1758, 0.1825, 0.6927], ["O", 0.9562, 0.9147, 0.7694], ["O", 0.9898, 0.4679, 0.8442], ["O", 0.8435, 0.8961, 0.8564], ["O", 0.6524, 0.1393, 0.8755], ["O", 0.9092, 0.8757, 0.9079], ["O", 0.7958, 0.0155, 0.7571], ["O", 0.4777, 0.1262, 0.7161], ["O", 0.6936, 0.3544, 0.8229], ["O", 0.4417, 0.3122, 0.8445], ["Hf", 0.1923, 0.6693, 0.9291], ["O", 0.5344, 0.4734, 0.6651], ["O", 0.1837, 0.3442, 0.958], ["O", 0.3579, 0.8002, 0.9072], ["O", 0.692, 0.9951, 0.9143], ["O", 0.005, 0.6649, 0.9132], ["O", 0.4435, 0.5145, 0.7992], ["O", 0.9262, 0.4731, 0.7768], ["O", 0.2192, 0.9817, 0.7309], ["O", 0.9477, 0.4816, 0.6646], ["O", 0.5787, 0.6315, 0.8493], ["O", 0.7474, 0.8388, 0.7163], ["O", 0.737, 0.5737, 0.7857], ["O", 0.1979, 0.4984, 0.7157], ["Hf", 0.2798, 0.1137, 0.832], ["Hf", 0.109, 0.8129, 0.7587], ["O", 0.8478, 0.1752, 0.6598], ["O", 0.345, 0.3576, 0.9115], ["O", 0.7014, 0.4034, 0.7067], ["O", 0.8712, 0.1686, 0.9592], ["O", 0.7712, 0.2597, 0.7433], ["Hf", 0.809, 0.294, 0.6914], ["Hf", 0.3785, 0.1383, 0.7563], ["Hf", 0.7731, 0.4719, 0.7484], ["O", 0.0599, 0.2155, 0.7672], ["O", 0.5667, 0.3288, 0.7647], ["O", 0.0189, 0.1369, 0.9174], ["O", 0.0044, 0.492, 0.9566], ["O", 0.2085, 0.099, 0.8738], ["O", 0.181, 0.7335, 0.7182], ["Hf", 0.9944, 0.6517, 0.692], ["O", 0.2219, 0.3624, 0.669], ["O", 0.3152, 0.1977, 0.9595], ["O", 0.8326, 0.671, 0.6696], ["O", 0.7027, 0.8446, 0.6631], ["Hf", 0.5275, 0.7202, 0.8169], ["Hf", 0.8284, 0.4857, 0.9307], ["Hf", 0.4906, 0.3504, 0.8887], ["O", 0.3448, 0.6845, 0.9589], ["O", 0.9968, 0.2462, 0.8742], ["O", 0.5211, 0.7347, 0.7645], ["O", 0.2603, 0.6147, 0.661]]}, "structure_after_r2scan": {"lattice_angstrom": [[9.567, 5.524, 0.0], [-9.567, 5.524, 0.0], [0.0, 0.0, 44.967]], "sites_fractional": [["Ga", 0.9988, 0.5013, 0.6245], ["Ga", 0.166, 0.8345, 0.6249], ["Ga", 0.0003, 0.0041, 0.6247], ["Ga", 0.1728, 0.3376, 0.6263], ["Ga", 0.3282, 0.6645, 0.6233], ["Ga", 0.331, 0.1608, 0.6239], ["Ga", 0.5042, 0.4959, 0.6235], ["Ga", 0.6694, 0.837, 0.6226], ["Ga", 0.4976, 0.9966, 0.6238], ["Ga", 0.665, 0.3255, 0.6221], ["Ga", 0.8324, 0.6672, 0.6263], ["Ga", 0.8365, 0.1697, 0.6201], ["N", 0.1629, 0.6685, 0.6094], ["N", 0.3303, 0.9981, 0.6092], ["N", 0.1688, 0.1702, 0.6108], ["N", 0.3382, 0.4991, 0.6103], ["N", 0.4983, 0.8289, 0.6098], ["N", 0.4972, 0.3271, 0.6095], ["N", 0.6678, 0.6665, 0.6103], ["N", 0.8364, 0.0016, 0.6084], ["N", 0.6645, 0.16, 0.6079], ["N", 0.8292, 0.4995, 0.61], ["N", 0.9979, 0.8351, 0.6111], ["N", 0.0094, 0.3406, 0.6099], ["Ga", 0.1657, 0.6672, 0.5663], ["Ga", 0.3326, 0.9995, 0.5662], ["Ga", 0.167, 0.1677, 0.5668], ["Ga", 0.3338, 0.4995, 0.5667], ["Ga", 0.4996, 0.8327, 0.5663], ["Ga", 0.4992, 0.3322, 0.5661], ["Ga", 0.6674, 0.6666, 0.5666], ["Ga", 0.8341, 0.9999, 0.5656], ["Ga", 0.6656, 0.1653, 0.5653], ["Ga", 0.833, 0.5007, 0.5666], ["Ga", 0.9996, 0.8334, 0.5671], ["Ga", 0.0028, 0.3357, 0.5663], ["N", 0.0, 0.5, 0.552], ["N", 0.1667, 0.8333, 0.552], ["N", 0.0, 0.0, 0.552], ["N", 0.1667, 0.3333, 0.552], ["N", 0.3333, 0.6667, 0.552], ["N", 0.3333, 0.1667, 0.552], ["N", 0.5, 0.5, 0.552], ["N", 0.6667, 0.8333, 0.552], ["N", 0.5, 0.0, 0.552], ["N", 0.6667, 0.3333, 0.552], ["N", 0.8333, 0.6667, 0.552], ["N", 0.8333, 0.1667, 0.552], ["Ga", 0.0, 0.5, 0.5084], ["Ga", 0.1667, 0.8333, 0.5084], ["Ga", 0.0, 0.0, 0.5084], ["Ga", 0.1667, 0.3333, 0.5084], ["Ga", 0.3333, 0.6667, 0.5084], ["Ga", 0.3333, 0.1667, 0.5084], ["Ga", 0.5, 0.5, 0.5084], ["Ga", 0.6667, 0.8333, 0.5084], ["Ga", 0.5, 0.0, 0.5084], ["Ga", 0.6667, 0.3333, 0.5084], ["Ga", 0.8333, 0.6667, 0.5084], ["Ga", 0.8333, 0.1667, 0.5084], ["N", 0.1667, 0.6667, 0.4942], ["N", 0.3333, 1.0, 0.4942], ["N", 0.1667, 0.1667, 0.4942], ["N", 0.3333, 0.5, 0.4942], ["N", 0.5, 0.8333, 0.4942], ["N", 0.5, 0.3333, 0.4942], ["N", 0.6667, 0.6667, 0.4942], ["N", 0.8333, 1.0, 0.4942], ["N", 0.6667, 0.1667, 0.4942], ["N", 0.8333, 0.5, 0.4942], ["N", 0.0, 0.8333, 0.4942], ["N", 1.0, 0.3333, 0.4942], ["Ga", 0.1667, 0.6667, 0.4507], ["Ga", 0.3333, 1.0, 0.4507], ["Ga", 0.1667, 0.1667, 0.4507], ["Ga", 0.3333, 0.5, 0.4507], ["Ga", 0.5, 0.8333, 0.4507], ["Ga", 0.5, 0.3333, 0.4507], ["Ga", 0.6667, 0.6667, 0.4507], ["Ga", 0.8333, 1.0, 0.4507], ["Ga", 0.6667, 0.1667, 0.4507], ["Ga", 0.8333, 0.5, 0.4507], ["Ga", 0.0, 0.8333, 0.4507], ["Ga", 1.0, 0.3333, 0.4507], ["N", 0.0, 0.5, 0.4364], ["N", 0.1667, 0.8333, 0.4364], ["N", 0.0, 0.0, 0.4364], ["N", 0.1667, 0.3333, 0.4364], ["N", 0.3333, 0.6667, 0.4364], ["N", 0.3333, 0.1667, 0.4364], ["N", 0.5, 0.5, 0.4364], ["N", 0.6667, 0.8333, 0.4364], ["N", 0.5, 0.0, 0.4364], ["N", 0.6667, 0.3333, 0.4364], ["N", 0.8333, 0.6667, 0.4364], ["N", 0.8333, 0.1667, 0.4364], ["Ga", 0.0, 0.5, 0.3929], ["Ga", 0.1667, 0.8333, 0.3929], ["Ga", 0.0, 0.0, 0.3929], ["Ga", 0.1667, 0.3333, 0.3929], ["Ga", 0.3333, 0.6667, 0.3929], ["Ga", 0.3333, 0.1667, 0.3929], ["Ga", 0.5, 0.5, 0.3929], ["Ga", 0.6667, 0.8333, 0.3929], ["Ga", 0.5, 0.0, 0.3929], ["Ga", 0.6667, 0.3333, 0.3929], ["Ga", 0.8333, 0.6667, 0.3929], ["Ga", 0.8333, 0.1667, 0.3929], ["N", 0.1667, 0.6667, 0.3787], ["N", 0.3333, 1.0, 0.3787], ["N", 0.1667, 0.1667, 0.3787], ["N", 0.3333, 0.5, 0.3787], ["N", 0.5, 0.8333, 0.3787], ["N", 0.5, 0.3333, 0.3787], ["N", 0.6667, 0.6667, 0.3787], ["N", 0.8333, 1.0, 0.3787], ["N", 0.6667, 0.1667, 0.3787], ["N", 0.8333, 0.5, 0.3787], ["N", 0.0, 0.8333, 0.3787], ["N", 1.0, 0.3333, 0.3787], ["H", 0.3333, 1.0, 0.356], ["H", 0.1667, 0.1667, 0.356], ["H", 0.3333, 0.5, 0.356], ["H", 0.5, 0.8333, 0.356], ["H", 0.6667, 0.6667, 0.356], ["H", 0.6667, 0.1667, 0.356], ["H", 0.8333, 0.5, 0.356], ["H", 0.0, 0.8333, 0.356], ["H", 1.0, 0.3333, 0.356], ["Ga", 0.9998, 0.4992, 0.9985], ["Ga", 0.1719, 0.834, 0.0006], ["Ga", 0.9976, 0.9978, 0.003], ["Ga", 0.1646, 0.3344, 0.0008], ["Ga", 0.3348, 0.6671, 0.0003], ["Ga", 0.332, 0.1717, 0.9988], ["Ga", 0.4987, 0.5001, 0.0009], ["Ga", 0.6662, 0.8366, 0.0039], ["Ga", 0.5029, 0.0019, 0.9966], ["Ga", 0.6665, 0.3321, 0.9982], ["Ga", 0.8329, 0.6652, 0.0013], ["Ga", 0.8354, 0.1657, 0.9989], ["N", 0.166, 0.665, 0.0139], ["N", 0.337, 0.0052, 0.0123], ["N", 0.1641, 0.1669, 0.0147], ["N", 0.3316, 0.5006, 0.0152], ["N", 0.4967, 0.836, 0.015], ["N", 0.5025, 0.3335, 0.014], ["N", 0.6671, 0.6668, 0.0143], ["N", 0.8349, 0.003, 0.0162], ["N", 0.668, 0.1665, 0.0127], ["N", 0.833, 0.498, 0.0136], ["N", 0.0024, 0.8308, 0.0149], ["N", 0.9991, 0.3342, 0.0139], ["Ga", 0.1662, 0.6658, 0.0574], ["Ga", 0.3348, 0.0014, 0.0567], ["Ga", 0.1669, 0.1673, 0.0579], ["Ga", 0.3329, 0.5003, 0.058], ["Ga", 0.4985, 0.8342, 0.0578], ["Ga", 0.5008, 0.333, 0.0573], ["Ga", 0.6666, 0.6661, 0.058], ["Ga", 0.8339, 0.0016, 0.0587], ["Ga", 0.6666, 0.1663, 0.0566], ["Ga", 0.8332, 0.4989, 0.0572], ["Ga", 0.0005, 0.8327, 0.0581], ["Ga", 0.9997, 0.3334, 0.0573], ["N", 0.0, 0.5, 0.072], ["N", 0.1667, 0.8333, 0.072], ["N", 0.0, 0.0, 0.072], ["N", 0.1667, 0.3333, 0.072], ["N", 0.3333, 0.6667, 0.072], ["N", 0.3333, 0.1667, 0.072], ["N", 0.5, 0.5, 0.072], ["N", 0.6667, 0.8333, 0.072], ["N", 0.5, 0.0, 0.072], ["N", 0.6667, 0.3333, 0.072], ["N", 0.8333, 0.6667, 0.072], ["N", 0.8333, 0.1667, 0.072], ["Ga", 0.0, 0.5, 0.1155], ["Ga", 0.1667, 0.8333, 0.1155], ["Ga", 0.0, 0.0, 0.1155], ["Ga", 0.1667, 0.3333, 0.1155], ["Ga", 0.3333, 0.6667, 0.1155], ["Ga", 0.3333, 0.1667, 0.1155], ["Ga", 0.5, 0.5, 0.1155], ["Ga", 0.6667, 0.8333, 0.1155], ["Ga", 0.5, 0.0, 0.1155], ["Ga", 0.6667, 0.3333, 0.1155], ["Ga", 0.8333, 0.6667, 0.1155], ["Ga", 0.8333, 0.1667, 0.1155], ["N", 0.1667, 0.6667, 0.1297], ["N", 0.3333, 1.0, 0.1297], ["N", 0.1667, 0.1667, 0.1297], ["N", 0.3333, 0.5, 0.1297], ["N", 0.5, 0.8333, 0.1297], ["N", 0.5, 0.3333, 0.1297], ["N", 0.6667, 0.6667, 0.1297], ["N", 0.8333, 1.0, 0.1297], ["N", 0.6667, 0.1667, 0.1297], ["N", 0.8333, 0.5, 0.1297], ["N", 0.0, 0.8333, 0.1297], ["N", 1.0, 0.3333, 0.1297], ["Ga", 0.1667, 0.6667, 0.1733], ["Ga", 0.3333, 1.0, 0.1733], ["Ga", 0.1667, 0.1667, 0.1733], ["Ga", 0.3333, 0.5, 0.1733], ["Ga", 0.5, 0.8333, 0.1733], ["Ga", 0.5, 0.3333, 0.1733], ["Ga", 0.6667, 0.6667, 0.1733], ["Ga", 0.8333, 1.0, 0.1733], ["Ga", 0.6667, 0.1667, 0.1733], ["Ga", 0.8333, 0.5, 0.1733], ["Ga", 0.0, 0.8333, 0.1733], ["Ga", 1.0, 0.3333, 0.1733], ["N", 0.0, 0.5, 0.1875], ["N", 0.1667, 0.8333, 0.1875], ["N", 0.0, 0.0, 0.1875], ["N", 0.1667, 0.3333, 0.1875], ["N", 0.3333, 0.6667, 0.1875], ["N", 0.3333, 0.1667, 0.1875], ["N", 0.5, 0.5, 0.1875], ["N", 0.6667, 0.8333, 0.1875], ["N", 0.5, 0.0, 0.1875], ["N", 0.6667, 0.3333, 0.1875], ["N", 0.8333, 0.6667, 0.1875], ["N", 0.8333, 0.1667, 0.1875], ["Ga", 0.0, 0.5, 0.231], ["Ga", 0.1667, 0.8333, 0.231], ["Ga", 0.0, 0.0, 0.231], ["Ga", 0.1667, 0.3333, 0.231], ["Ga", 0.3333, 0.6667, 0.231], ["Ga", 0.3333, 0.1667, 0.231], ["Ga", 0.5, 0.5, 0.231], ["Ga", 0.6667, 0.8333, 0.231], ["Ga", 0.5, 0.0, 0.231], ["Ga", 0.6667, 0.3333, 0.231], ["Ga", 0.8333, 0.6667, 0.231], ["Ga", 0.8333, 0.1667, 0.231], ["N", 0.1667, 0.6667, 0.2453], ["N", 0.3333, 1.0, 0.2453], ["N", 0.1667, 0.1667, 0.2453], ["N", 0.3333, 0.5, 0.2453], ["N", 0.5, 0.8333, 0.2453], ["N", 0.5, 0.3333, 0.2453], ["N", 0.6667, 0.6667, 0.2453], ["N", 0.8333, 1.0, 0.2453], ["N", 0.6667, 0.1667, 0.2453], ["N", 0.8333, 0.5, 0.2453], ["N", 0.0, 0.8333, 0.2453], ["N", 1.0, 0.3333, 0.2453], ["H", 0.3333, 1.0, 0.2679], ["H", 0.1667, 0.1667, 0.2679], ["H", 0.3333, 0.5, 0.2679], ["H", 0.5, 0.8333, 0.2679], ["H", 0.6667, 0.6667, 0.2679], ["H", 0.6667, 0.1667, 0.2679], ["H", 0.8333, 0.5, 0.2679], ["H", 0.0, 0.8333, 0.2679], ["H", 1.0, 0.3333, 0.2679], ["O", 0.4414, 0.614, 0.6967], ["O", 0.9542, 0.2601, 0.7109], ["O", 0.8431, 0.6775, 0.8442], ["Hf", 0.023, 0.0809, 0.8747], ["O", 0.3406, 0.7321, 0.8215], ["Hf", 0.737, 0.7232, 0.8798], ["O", 0.0154, 0.7583, 0.7993], ["O", 0.1353, 0.3619, 0.8272], ["Hf", 0.5133, 0.8325, 0.9322], ["O", 0.2537, 0.786, 0.7696], ["O", 0.8362, 0.3352, 0.913], ["O", 0.3349, 0.27, 0.7905], ["Hf", 0.825, 0.9754, 0.9347], ["O", 0.9632, 0.9519, 0.9631], ["Hf", 0.8381, 0.0351, 0.6897], ["O", 0.4094, 0.0633, 0.8341], ["Hf", 0.3747, 0.9114, 0.8043], ["O", 0.6803, 0.5151, 0.8991], ["Hf", 0.0079, 0.823, 0.9394], ["O", 0.4496, 0.8892, 0.7232], ["Hf", 0.6305, 0.0667, 0.7421], ["O", 0.0009, 0.0682, 0.7218], ["O", 0.6594, 0.7804, 0.9134], ["O", 0.6355, 0.2688, 0.6613], ["O", 0.3232, 0.1458, 0.6671], ["O", 0.5182, 0.0085, 0.955], ["O", 0.4967, 0.0721, 0.7728], ["Hf", 0.2413, 0.3961, 0.7922], ["O", 0.3512, 0.2843, 0.7195], ["O", 0.8471, 0.6575, 0.9591], ["O", 0.2458, 0.0085, 0.7859], ["O", 0.9452, 0.4945, 0.7188], ["O", 0.4428, 0.9491, 0.6617], ["Hf", 0.9058, 0.8537, 0.8175], ["Hf", 0.8919, 0.5514, 0.8174], ["Hf", 0.6515, 0.1632, 0.8337], ["O", 0.5744, 0.9604, 0.8168], ["O", 0.1468, 0.828, 0.6663], ["O", 0.4653, 0.4861, 0.9613], ["Hf", 0.6354, 0.1674, 0.9218], ["O", 0.6916, 0.0862, 0.7004], ["Si", 0.2801, 0.5133, 0.6853], ["O", 0.4883, 0.2097, 0.9092], ["O", 0.1508, 0.4963, 0.909], ["O", 0.6492, 0.5985, 0.7311], ["Hf", 0.0057, 0.3908, 0.7455], ["Hf", 0.6504, 0.6743, 0.6894], ["O", 0.8504, 0.2235, 0.824], ["Hf", 0.5557, 0.4288, 0.803], ["O", 0.9294, 0.7067, 0.7329], ["Hf", 0.3355, 0.9419, 0.6952], ["O", 0.668, 0.8672, 0.9647], ["O", 0.7191, 0.8132, 0.8019], ["Hf", 0.325, 0.696, 0.7403], ["Hf", 0.6979, 0.7652, 0.7573], ["O", 0.0143, 0.0484, 0.6654], ["O", 0.6839, 0.337, 0.9567], ["Hf", 0.0096, 0.3211, 0.926], ["Si", 0.3267, 0.3521, 0.9479], ["O", 0.0702, 0.0435, 0.828], ["Hf", 0.5144, 0.3116, 0.6888], ["Si", 0.9523, 0.072, 0.7563], ["O", 0.1693, 0.8259, 0.9588], ["Si", 0.9879, 0.3329, 0.8427], ["O", 0.1967, 0.5165, 0.7688], ["Hf", 0.1777, 0.1543, 0.6957], ["O", 0.9511, 0.9337, 0.7706], ["O", 0.985, 0.4789, 0.8436], ["O", 0.8443, 0.9134, 0.8562], ["O", 0.6484, 0.1655, 0.8746], ["O", 0.9343, 0.8883, 0.9049], ["O", 0.788, 0.0313, 0.7575], ["O", 0.4828, 0.1389, 0.7163], ["O", 0.6932, 0.3714, 0.8215], ["O", 0.4488, 0.3351, 0.8429], ["Hf", 0.1869, 0.6651, 0.929], ["O", 0.5385, 0.4816, 0.6643], ["O", 0.179, 0.3496, 0.9587], ["O", 0.3539, 0.796, 0.9067], ["O", 0.6811, 0.0139, 0.9141], ["O", 0.0028, 0.6675, 0.9134], ["O", 0.4467, 0.5384, 0.8018], ["O", 0.9213, 0.4874, 0.7765], ["O", 0.2102, 0.0089, 0.7258], ["O", 0.9498, 0.4926, 0.6644], ["O", 0.5703, 0.67, 0.8558], ["O", 0.7405, 0.8514, 0.7164], ["O", 0.7377, 0.591, 0.7856], ["O", 0.1966, 0.507, 0.7156], ["Hf", 0.282, 0.1394, 0.8299], ["Hf", 0.1048, 0.8348, 0.7579], ["O", 0.8557, 0.1878, 0.6598], ["O", 0.3421, 0.3733, 0.9123], ["O", 0.7026, 0.4196, 0.7057], ["O", 0.8619, 0.1654, 0.9582], ["O", 0.7661, 0.2765, 0.7427], ["Hf", 0.8121, 0.3082, 0.6909], ["Hf", 0.3824, 0.1608, 0.7547], ["Hf", 0.7724, 0.4899, 0.7475], ["O", 0.0564, 0.2327, 0.7681], ["O", 0.5667, 0.3455, 0.7639], ["O", 0.0067, 0.1384, 0.9168], ["O", 0.0029, 0.495, 0.9569], ["O", 0.2287, 0.1467, 0.8726], ["O", 0.1822, 0.7539, 0.717], ["Hf", 0.9954, 0.6643, 0.6913], ["O", 0.222, 0.3512, 0.671], ["O", 0.3125, 0.2066, 0.9598], ["O", 0.8324, 0.6793, 0.669], ["O", 0.7039, 0.8532, 0.663], ["Hf", 0.5226, 0.7418, 0.8202], ["Hf", 0.82, 0.4959, 0.9294], ["Hf", 0.4733, 0.3485, 0.8884], ["O", 0.3429, 0.6915, 0.9594], ["O", 0.9915, 0.2528, 0.8729], ["O", 0.5096, 0.7477, 0.7632], ["O", 0.2523, 0.5991, 0.66]]}, "definitions": "The barrier for holes is the channel's valence edge less the insulator's, and that for electrons is the insulator's conduction edge less the channel's. By our own rule, the glass's valence edge passes over one filled level for every 20 anions, which in oxides usually puts it 0.2 to 0.7 eV under the highest, and with nitrogen can put it further. Its conduction edge passes over up to as many empty levels that are spread over fewer than ten atoms.", "run_times": ["r²SCAN and HSE06 on the channel's crystal (4 atoms): 11 s on 16 vCPUs (Intel Xeon).", "melt, quench and vibrations of the glass with PET-MAD, 6 runs (99 atoms): 1,576 to 2,757 s each on 4 vCPUs (AMD EPYC).", "r²SCAN relaxation of the glass in the DFT code, 6 runs (99 atoms): 158 to 299 s each on 16 vCPUs (AMD EPYC, Intel Xeon).", "levels of the glass in the DFT code, once with HSE06 and twice with dielectric-dependent PBE0, 6 runs (99 atoms): 419 to 753 s each on 16 vCPUs (AMD EPYC, Intel Xeon).", "melt and quench of the insulator on the channel with PET-MAD, 10 runs (285 atoms): 712 to 1,735 s each on 16 vCPUs (AMD EPYC, Intel Xeon).", "r²SCAN relaxation of the stack in the DFT code, 10 runs (375 atoms): 466 to 1,391 s each on 16 vCPUs (AMD EPYC, Intel Xeon)."]}